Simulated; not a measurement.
{"formula": "Nb2Ir2GaSb", "space_group": "I-42d", "property": "second-order optical susceptibility", "method": {"name": "r²SCAN perturbation theory to third order, for the electrons at low frequency with the ions held", "program": "The DFT code, with our own scripts for the figures over directions", "known_error": "The error of these figures isn't known, since our tests against measurement counted no such run."}, "notes": ["The response has local fields but no excitons, and keeps r²SCAN's own gap, which is about 0.5 eV on its k-mesh, though a mesh can miss the band edges.", "A direction in square brackets is a lattice vector's.", "The values leave out spin–orbit coupling.", "The remaining notes are on the crystal's structure and ground state.", "In an intermetallic compound, boride, carbide or silicide of a transition metal, the gap in r²SCAN can be too wide as well as too narrow."], "caution": "Some of these results are doubtful; see the notes after them.", "values": {"powder_d_pm_per_V": null, "largest_d_with_pump_and_harmonic_polarised_alike_pm_per_V": null}, "structure": {"cell": {"a": 6.107, "c": 12.198}, "sites": [["Nb", "8c", 0, 0, 0.2445], ["Ir", "8d", 0.2458, 0.25, 0.125], ["Ga", "4a", 0, 0, 0], ["Sb", "4b", 0, 0, 0.5]], "relaxed_in": "r²SCAN", "starting_structure": "a calculated one from the Open Quantum Materials Database"}, "ground_state": {"method": "r²SCAN", "program": "dft", "energy_above_hull_meV_per_atom": 0, "magnetic_order": "none"}, "notes_on_the_results": {"notes": ["This run failed a check, so its figures are only in these notes, as calculated, and aren't given as values. In r²SCAN the least direct gap is only 0.55 eV, under our limit of 0.7 eV, below which a response of third order depends strongly on the gap, and may not be converged.", "d = χ⁽²⁾/2 in pm/V, with x, y and z along a, b and c: d₁₄ = −160, and symmetry gives the rest.", "Kurtz and Perry's root mean square over orientations, as for a powder, is 136 pm/V. With the pump and its harmonic polarised alike, d reaches 185 pm/V, along [221].", "The electrons' refractive index at low frequency is 4.457 for light polarised across c and 4.435 along it. Miller's ratio, the powder's d over the cube of the mean susceptibility of 18.8, is 0.020 pm/V. The run bounds its own numerical error at 0.70 pm/V in an entry of d."]}, "run_times": {"this_property": ["r²SCAN DFPT Raman tensors and χ⁽²⁾ with their ground state (12 atoms, 4×4×4 k-mesh, 7×7×7 k-mesh for the density and further k-points of its own for the field's response): 5.1 min on 16 vCPUs (AMD EPYC)."]}}